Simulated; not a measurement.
{"formula": "Na3Sc3HfO8", "space_group": "R-3m", "property": "orbital make-up of the electronic states", "method": {"name": "r²SCAN, with Löwdin's projections of the states", "program": "our DFT code", "known_error": "In our tests on 61 crystals, our DFT code and VASP agreed within 0.05 eV on a centre and 1 point on a share nine times in ten, but another choice of orbitals often changes a share by 10 to 60% of itself, and typically moves a centre by 0.1 eV, or by 0.3 for an early metal's d and 0.7 for a metal's p."}, "notes": ["Our DFT code projects the states on free atoms' orbitals, made orthogonal by Löwdin's method, and our own script averages over energy, so counts and shares are approximate.", "A shell's centre is the mean energy of the middle 80% of its filled states, over all its element's atoms, and its marks are the means around their 10% and 90% points. Its count includes its share of the bonds, so a formally empty shell has one too.", "What a shell has below the lowest energy that is counted, as in the 2s bands of N, O and F, is left out, so its count can be short.", "Energies are from the valence-band top, and states are counted down to −12 eV. A shell may have gaps between its marks, so its centre is a mean and needn't be a level. Weight in a distant band can pull a mark far out, and the centre too.", "The shares of the highest filled and the lowest empty state are means over any states that are degenerate with them. Those within 0.3 eV can differ, since a flatter band nearby can outweigh that state.", "The rest of the states lies in shells that aren't named, such as most elements' outer s, or in no orbital, as between the atoms. Most metals' empty p shells aren't projected on, so their neighbours' counts and shares take in part of that weight.", "The d shell of Sc is wide enough to take in part of the neighbours' states, so its weight in the filled states can be too high.", "These states are calculated without spin–orbit coupling, which would split Hf 5d.", "The remaining notes are on the crystal's structure and ground state.", "The gap in r²SCAN is typically 20 to 30% too narrow, by our tests."], "structure": {"cell": {"a": 6.332, "c": 16.424}, "sites": [["Na", "9d", 0.5, 0, 0.5], ["Sc", "9e", 0.5, 0, 0], ["Hf", "3a", 0, 0, 0], ["O", "6c", 0, 0, 0.2668], ["O", "18h", 0.1624, 0.8376, 0.0653]], "relaxed_in": "r²SCAN", "starting_structure": "a calculated one from the Alexandria database"}, "values": {"filled_shells": {"Sc 3d": {"electrons_per_atom": 1.2, "centre_eV": -2.09, "lower_mark_eV": -3.1, "upper_mark_eV": -1.0}, "Hf 5d": {"electrons_per_atom": 1.8, "centre_eV": -2.69, "lower_mark_eV": -3.4, "upper_mark_eV": -1.6}, "O 2p": {"electrons_per_atom": 5.0, "centre_eV": -1.59, "lower_mark_eV": -2.9, "upper_mark_eV": -0.4}}, "shares_within_0.3_eV_of_the_valence_band_top_percent": {"O 2p": 96, "Sc 3d": 1, "the rest": 3}, "shares_within_0.3_eV_of_the_conduction_band_bottom_percent": {"Sc 3d": 66, "Hf 5d": 16, "O 2p": 12, "the rest": 6}, "shares_of_the_highest_filled_state_percent": {"O 2p": 98, "the rest": 2}, "shares_of_the_lowest_empty_state_percent": {"Sc 3d": 60, "Hf 5d": 23, "O 2p": 11, "the rest": 6}}, "ground_state": {"method": "r²SCAN", "program": "our DFT code", "energy_above_hull_meV_per_atom": 44, "magnetic_order": "none"}, "run_times": {"this_property": ["Our DFT code, r²SCAN single point with density of states (15 atoms, 5×5×5 k-mesh, 11×11×11 k-mesh for the density of states): 25 s on 16 vCPUs (Intel Xeon)."]}}